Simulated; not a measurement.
{"formula": "Y2S3", "space_group": "P2_1/m", "property": "relaxed structure and ground state", "method": {"name": "PBE+D3", "program": "dft", "in_general": "The crystal is relaxed with density functional theory in a plane-wave PAW code, using PBE+D3, with spin. That is PBE, a GGA functional, with the D3(BJ) correction for dispersion forces. DFT starts from a learned potential's guess (PET-MAD or PET-OMat) where that lies near the starting structure, and from the starting structure too where the guess goes far. A few collinear magnetic orders are tried wherever a moment survives, and the relaxation keeps the starting symmetry unless such an order lowers it. All this is at 0 K, for perfectly ordered crystals, without zero-point energy, spin–orbit coupling or a Hubbard U."}, "structure": {"cell": {"a": 10.117, "b": 3.984, "c": 17.445, "beta": 98.66}, "sites": [["Y", "2e", 0.0148, 0.25, 0.102], ["Y", "2e", 0.3107, 0.25, 0.4787], ["Y", "2e", 0.3121, 0.25, 0.7795], ["Y", "2e", 0.3756, 0.25, 0.0698], ["Y", "2e", 0.67, 0.25, 0.7192], ["Y", "2e", 0.95, 0.25, 0.3847], ["S", "2e", 0.133, 0.25, 0.9674], ["S", "2e", 0.1786, 0.25, 0.316], ["S", "2e", 0.234, 0.25, 0.6263], ["S", "2e", 0.4464, 0.25, 0.9248], ["S", "2e", 0.4938, 0.25, 0.2325], ["S", "2e", 0.5473, 0.25, 0.5764], ["S", "2e", 0.7882, 0.25, 0.8703], ["S", "2e", 0.8637, 0.25, 0.219], ["S", "2e", 0.8854, 0.25, 0.534]], "relaxed_in": "PBE+D3", "starting_structure": "a measured one from the Crystallography Open Database", "before_relaxation": {"space_group": "P2_1/m", "cell": {"a": 10.174, "b": 4.011, "c": 17.523, "beta": 98.6}, "sites": [["Y", "2e", 0.0132, 0.25, 0.102], ["Y", "2e", 0.3111, 0.25, 0.4797], ["Y", "2e", 0.3131, 0.25, 0.7798], ["Y", "2e", 0.375, 0.25, 0.0699], ["Y", "2e", 0.6711, 0.25, 0.719], ["Y", "2e", 0.9507, 0.25, 0.3847], ["S", "2e", 0.1337, 0.25, 0.9683], ["S", "2e", 0.1794, 0.25, 0.3155], ["S", "2e", 0.2326, 0.25, 0.6269], ["S", "2e", 0.4486, 0.25, 0.9243], ["S", "2e", 0.4923, 0.25, 0.232], ["S", "2e", 0.5495, 0.25, 0.5758], ["S", "2e", 0.7891, 0.25, 0.8698], ["S", "2e", 0.8629, 0.25, 0.2183], ["S", "2e", 0.8847, 0.25, 0.5333]]}}, "values": {"volume_Å3_per_atom": 23.17, "density_g_per_cm3": 3.93, "formation_energy_eV_per_atom": -2.195, "band_gap_eV": 1.42, "least_direct_gap_eV": 1.42, "magnetic_order": "none"}, "measured": ["Measured at 293 K: a = 10.174 Å, b = 4.011 Å, c = 17.523 Å and β = 98.60° (European Journal of Solid State and Inorganic Chemistry 29, 1015, 1992; COD 4030479). The relaxed volume is 1.7% smaller. In the measured cell, the relaxed fractional coordinates put every atom within 0.03 Å of its measured place."], "notes_on_the_results": {"notes": ["Relaxed Y₂S₃: space group P2_1/m, 30 atoms in the primitive cell, 23.17 Å³ per atom, 3.93 g/cm³", "Neighbours: Y1 and Y3 have 6 S at 2.67 to 2.83 Å [YS₆ octahedron, angles 76 to 110°]. Y2, Y4 and Y6 have 7 S at 2.68 to 2.95 Å. Y5 has 6 S at 2.61 to 2.80 Å [YS₆ octahedron, angles 84 to 98°]. S1, S2, S3 and S8 have 4 Y at 2.64 to 2.95 Å. S4 and S6 have 4 Y at 2.61 to 2.73 Å. S5, S7 and S9 have 5 Y at 2.72 to 2.91 Å. The shortest Y–Y distance is 3.77 Å.", "Formation energy: −2.195 eV per atom, from hcp Y (space group P6_3/mmc) and orthorhombic S₈ (space group Fddd).", "Magnetism: no moments survive from a start with parallel spins.", "Band gap (PBE+D3): 1.42 eV, direct, at Γ."]}, "run_times": {"this_calculation": ["PBE+D3 single point (30 atoms, 16 k-points, spin-polarised): 2.1 min on 4 vCPUs (Intel Xeon).", "PBE+D3 single point (30 atoms, 60 k-points): 9 s on 16 vCPUs (AMD EPYC).", "PBE+D3 relaxation (30 atoms, 16 k-points, 6 steps): 9 s on 16 vCPUs (AMD EPYC).", "PBE+D3 single point with band energies (30 atoms, 16 k-points, bands at 52 k-points): 13 s on 16 vCPUs (AMD EPYC).", "PBE+D3 single point with band energies (30 atoms, 16 k-points, bands at 5 k-points): 48 s on 4 vCPUs (Intel Xeon).", "s-dftd3, D3 dispersion energies at several volumes (30 atoms): 2 s on 4 vCPUs (AMD EPYC).", "Together these used 20 vCPU-minutes."]}}